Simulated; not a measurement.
{"formula": "BaFeF4", "space_group": "Cmc2_1", "property": "the electronic and static permittivities, Born charges and optical vibrations at Γ", "method": {"name": "the dielectric response, starting from the crystal as relaxed in r²SCAN+D3", "program": "our DFT code", "run_in": "r²SCAN+D3, with HSE06's ε∞", "as_run": ["Our DFT code calculated the vibrations at Γ and the Born charges in r²SCAN+D3, from the forces and the Berry phases with atoms moved, for the relaxed crystal, in its magnetic order and averaged over that order's domains. Perturbation theory here doesn't take that functional with spin, so the electronic permittivity is HSE06's, on the same structure. In our tests HSE06's electronic permittivity was 5% below the measured one in MnO, and 7 to 25% below PBEsol+U's in four oxides."], "by_quantity": ["birefringence: HSE06, on the structure from r²SCAN+D3, of the electrons alone, at long wavelengths; in size", "electronic permittivity: HSE06, on the structure from r²SCAN+D3", "refractive index: HSE06, on the structure from r²SCAN+D3, of the electrons alone, at long wavelengths"], "in_general": "Perturbation theory gives the electronic permittivity and, except in most magnets, the Born charges. Where it can't take the ground state's functional, another stands in. Harmonic vibrations give the ions' part. Against measurements, r²SCAN's electronic permittivity was typically 5% off (HSE06's 2%), at worst 31% high or 66% low, and the top frequency 3%. Across 120 crystals, r²SCAN's static permittivity was typically 4% off below 20, and 21% above. Our DFT code gives the electrons' response and force constants. A repeat uses VASP. Our own scripts take slopes where runs give only forces or Berry phases, impose symmetry and sum rules, find the modes, and apply Gonze and Lee's formulas."}, "notes": ["Our DFT code calculated the vibrations at Γ and the Born charges in r²SCAN+D3, from the forces and the Berry phases with atoms moved, for the relaxed crystal, in its magnetic order and averaged over that order's domains. Perturbation theory here doesn't take that functional with spin, so the electronic permittivity is HSE06's, on the same structure. In our tests HSE06's electronic permittivity was 5% below the measured one in MnO, and 7 to 25% below PBEsol+U's in four oxides."], "values": {"electronic_permittivity": "2.39 (in HSE06, on the structure from r²SCAN+D3)", "static_permittivity": 10.2, "refractive_index": "1.544 (in HSE06, on the structure from r²SCAN+D3)", "birefringence": "0.037 (in HSE06, on the structure from r²SCAN+D3)", "lowest_optical_vibration_at_Γ_in_cm⁻¹": "62 (in r²SCAN+D3)", "highest_vibration_at_Γ_without_the_longitudinal_shift_in_cm⁻¹": "494 (in r²SCAN+D3)", "highest_vibration_at_Γ_with_the_longitudinal_shift_in_cm⁻¹": 534}, "structure": {"cell": {"a": 4.298, "b": 14.761, "c": 5.654}, "sites": [["Ba", "4a", 0, 0.1488, 0], ["Fe", "4a", 0, 0.4113, 0.0311], ["F", "4a", 0, 0.0823, 0.5309], ["F", "4a", 0, 0.3022, 0.2377], ["F", "4a", 0, 0.3227, 0.76], ["F", "4a", 0, 0.4687, 0.3844]], "relaxed_in": "r²SCAN+D3", "starting_structure": "a measured one from the Crystallography Open Database"}, "notes_on_the_results": {"notes": ["Electronic permittivity ε∞, with the ions held: 2.44 along a, 2.32 along b and 2.39 along c, with a mean of 2.39. Well below the gap and above the vibrations, the mean gives a refractive index of 1.544, and the birefringence is 0.037.", "Born charges in e, as means over directions: Ba +2.70 (principal values +2.39, +2.81 and +2.91), Fe +2.24, F1 −1.22 (principal values −1.81, −1.02 and −0.82), F2 −1.27 (principal values −1.46, −1.25 and −1.12), F3 −1.27 (principal values −1.51, −1.20 and −1.09), F4 −1.19 (principal values −1.67, −0.98 and −0.90). For a shift and a field along c they are +2.71, +2.20, −0.99, −1.25, −1.45 and −1.22.", "Static permittivity, with the ions free and the cell held: 8.09 along a, 12.5 along b and 10.1 along c, with a mean of 10.2. Of the 7.84 that the ions add to the mean, 1.69 comes from the vibration at 62 cm⁻¹ (kinetic energy 66% Ba, 24% F and 11% Fe), 1.27 from that at 211 cm⁻¹ (71% F and 24% Fe) and 0.92 from that at 88 cm⁻¹ (51% F, 29% Ba and 20% Fe). The polar vibrations' mean frequency, weighted by what each adds and taken over inverse squares, is 99 cm⁻¹.", "Optical vibrations at Γ, without the longitudinal shift, run from 62 to 494 cm⁻¹, and number 33. The lowest one's kinetic energy is 66% Ba, 24% F and 11% Fe, and the highest one's 90% F. With the field that a long polar wave brings, the highest frequency in any direction is 534 cm⁻¹, and that vibration's kinetic energy is 72% F and 27% Fe.", "For comparison, the crystal was relaxed again and calculated wholly in PBEsol, with a U of 3.5 eV on Fe, without dispersion forces. Its volume there is 0.7% larger. That gives a mean electronic permittivity of 2.61 and a static one of 11.6, with the lowest vibration at 57 cm⁻¹."]}, "run_times": {"this_calculation": ["Our DFT code, r²SCAN+D3 finite-difference Γ-point phonons with their ground state (24 atoms, 72 k-points, spin-polarised): 71 min on 16 vCPUs (AMD EPYC).", "Our DFT code, r²SCAN+D3 single point with Berry-phase polarisation, 37 runs (24 atoms, 175 k-points, spin-polarised): 2.7 to 13 min each on 16 vCPUs, summing to 3.3 h.", "Our DFT code, HSE06 single point (24 atoms, 24 k-points, spin-polarised): 1.7 min on 16 vCPUs (AMD EPYC).", "Our DFT code, HSE06 DFPT permittivity and Born charges with their ground state (24 atoms, 24 k-points, spin-polarised): 25 min on 32 vCPUs (AMD EPYC).", "Our DFT code, PBEsol+U single point, 4 runs (24 atoms, spin-polarised): from 10 s (18 k-points, light settings) to 19 s (24 k-points) on 4 vCPUs (AMD EPYC), summing to 55 s.", "Our DFT code, PBEsol+U single point (24 atoms, 120 k-points, spin-polarised): 17 s on 16 vCPUs (AMD EPYC).", "Our DFT code, PBEsol+U search for the lowest filling of the orbitals, 2 runs (24 atoms, 8 k-points, spin-polarised, light settings): 9 to 28 s each on 4 vCPUs (AMD EPYC).", "Our DFT code, PBEsol+U relaxation (24 atoms, 24 k-points, spin-polarised, 7 steps): 13 s on 16 vCPUs (AMD EPYC).", "Our DFT code, PBEsol+U single point with band energies, 2 runs (24 atoms, 120 k-points, spin-polarised): 19 s (bands at 19 k-points) and 36 s (bands at 85 k-points) on 16 vCPUs (AMD EPYC).", "Our DFT code, PBEsol+U DFPT Γ-point phonons, permittivity and Born charges with their ground state (24 atoms, 24 k-points, spin-polarised): 35 min on 16 vCPUs (AMD EPYC).", "Together these used 95 vCPU-hours."]}}